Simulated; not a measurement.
{"formula": "NiAg3Au12", "space_group": "P4/mmm", "property": "magnetic ground state among collinear orders", "method": {"name": "r²SCAN", "program": "dft", "known_error": "On metals of V to Ni other than oxides and halides in our tests, it told rightly whether a magnet has a net moment or is an antiferromagnet in 82 of 96, made strong magnets' net moments 14% too large on average, and gave moments to 13 of 22 that have no magnetic order. Its competing phases and elements may have used any of our builds. Put on one zero, their energies agreed within 0.13 meV per atom in nine of ten, but about one magnetic run in fifty ended in another state."}, "notes": ["The moments are spins alone, and a site's is that within a sphere whose radius is about 0.4 of its atom's shortest bond.", "The values with spin–orbit coupling rest on a further run, with no atom moved and the spins started along c. All the others leave it out.", "Plain r²SCAN's moments in the antiferromagnetic metals that we tested were about right where the measured ones are large, but 1 to 2 μB too high where those are about 2 μB or less. Plain r²SCAN also gives moments, small or large, to many metals that have no magnetic order."], "caution": "Some of these results are doubtful; see the notes after them.", "structure": {"cell": {"a": 4.091, "c": 16.29}, "sites": [["Ni", "1a", 0, 0, 0], ["Ag", "1b", 0, 0, 0.5], ["Ag", "2g", 0, 0, 0.2447], ["Au", "1c", 0.5, 0.5, 0], ["Au", "1d", 0.5, 0.5, 0.5], ["Au", "2h", 0.5, 0.5, 0.2447], ["Au", "4i", 0, 0.5, 0.1171], ["Au", "4i", 0, 0.5, 0.3723]], "relaxed_in": "r²SCAN", "starting_structure": "a calculated one from the Alexandria database"}, "values": {"magnetic_order": "antiferromagnetic", "kind_of_order_is_decided_in_this_method": false, "net_moment_μB_per_formula_unit": 0.0, "site_moments_μB": {"Ni": [0.38, -0.38]}, "with_spin_orbit": {"sizes_of_spin_moments_μB": {"Ni": 0.38}}, "without_it_on_the_same_k_points": {"sizes_of_spin_moments_μB": {"Ni": 0.48}}, "list_of_orders": [{"order": "the ground state's order (spins opposed in all of the Ni–Ni pairs at 4.12 Å and none at 16.02 Å)", "energy_meV_per_magnetic_atom": -1.9}, {"order": "spins opposed in all of the Ni–Ni pairs at 4.12 Å and all at 16.02 Å", "energy_meV_per_magnetic_atom": -1.0}, {"order": "no moments", "energy_meV_per_magnetic_atom": 0}]}, "ground_state": {"method": "r²SCAN", "program": "dft", "energy_above_hull_meV_per_atom": 29}, "notes_on_the_results": {"notes": ["By their coarse meshes of k-points, the list's energies can be several meV off.", "The magnetic order is undecided, since the lowest states are too close to rank with confidence. The values are for one of them. Spins are opposed in all of the Ni–Ni pairs at 4.09 Å and in none at 5.78 Å. The spins form alternating (110) layers, 2.9 Å apart. Only some starts reach its moments, and DFT often gives such a metal moments that the real one lacks, so this one's may not be real.", "This is the lowest state found from nine collinear starts. The list's distances and energies, per Ni, are from rougher runs with fewer k-points, on the structure to which parallel spins first relaxed. With the two compared states relaxed and with the full k-points, this state lies 2.1 meV per Ni below the state without moments."]}}